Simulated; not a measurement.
{"material": "amorphous Co₅₀Fe₂₁Ti₁₇Nb₁₂", "nominal_atomic_percent": {"Co": 50.0, "Fe": 21.0, "Nb": 12.0, "Ti": 17.0}, "how_its_cells_were_made": "The learned potential PET-OMat-S 1.0 cooled 4 melts of about 100 atoms (starting temperature 1600 to 1800 K) at 13 to 14 K/ps, with its pressure corrected to DFT's, to 45% of their starting temperature, and then to 300 K in a few ps. VASP, in r²SCAN at one k-point, with collinear spin from a ferromagnetic start, then relaxed each glass's atoms and volume at 0 K. So fast a quench leaves more disorder than a real glass has, and the composition may really crystallise or unmix.", "cell": "Number 3 of 4. One cell's values scatter about the glass's.", "atoms_in_the_cell": {"Co": 50, "Fe": 21, "Nb": 12, "Ti": 17}, "structure": {"method": "A learned potential's quench, relaxed in r²SCAN by VASP.", "cubic_cell_side_angstrom": 10.869, "positions_angstrom": {"Co": [[2.9, 2.0, 0.84], [2.98, 4.02, 9.56], [7.63, 8.72, 2.36], [7.55, 5.45, 5.79], [9.83, 7.48, 1.81], [2.58, 9.42, 9.11], [10.27, 6.11, 8.61], [1.77, 3.39, 5.62], [0.99, 6.21, 6.06], [6.23, 5.93, 10.69], [5.06, 10.39, 9.01], [8.8, 8.04, 8.54], [9.42, 9.85, 0.98], [3.85, 8.08, 4.94], [5.91, 3.99, 7.08], [5.16, 2.41, 9.05], [8.89, 6.1, 10.6], [5.59, 6.55, 6.52], [3.97, 3.62, 2.71], [5.58, 7.52, 1.64], [2.16, 4.21, 1.3], [7.76, 6.42, 1.85], [0.87, 5.53, 10.42], [1.29, 6.53, 1.72], [4.74, 0.98, 2.4], [10.15, 1.72, 8.84], [8.99, 0.78, 4.42], [10.41, 8.31, 5.44], [9.84, 9.22, 3.37], [10.1, 4.26, 5.27], [9.46, 4.01, 9.73], [1.63, 2.08, 7.88], [6.18, 7.85, 8.51], [7.68, 7.92, 6.41], [5.55, 4.7, 4.56], [6.92, 2.12, 0.47], [3.64, 6.12, 3.19], [5.6, 9.54, 3.48], [5.56, 9.83, 1.08], [7.54, 0.52, 6.28], [0.48, 2.43, 1.83], [5.0, 0.94, 0.02], [8.48, 7.32, 4.17], [7.24, 9.94, 8.33], [2.13, 8.07, 0.05], [8.86, 3.91, 7.45], [0.84, 9.12, 1.75], [9.42, 10.28, 9.56], [3.03, 1.18, 9.49], [1.67, 9.86, 3.81]], "Fe": [[3.47, 0.16, 7.39], [3.2, 10.39, 0.48], [9.56, 6.33, 6.41], [0.13, 8.25, 7.74], [10.47, 0.42, 2.58], [7.66, 4.18, 1.02], [7.24, 10.75, 10.58], [6.16, 0.76, 4.41], [10.35, 6.08, 3.8], [3.61, 3.15, 7.43], [8.73, 2.55, 2.78], [0.02, 2.33, 4.15], [3.84, 10.66, 4.66], [6.28, 2.84, 2.84], [1.95, 1.07, 5.72], [4.07, 8.1, 7.55], [0.05, 10.64, 5.19], [6.95, 3.92, 9.56], [7.79, 9.55, 4.64], [5.69, 5.24, 2.21], [5.47, 1.35, 6.9]], "Nb": [[3.5, 8.62, 2.36], [9.31, 1.73, 0.31], [10.26, 4.68, 1.51], [7.51, 2.85, 5.46], [0.89, 2.97, 10.27], [7.58, 8.22, 10.7], [2.2, 6.77, 8.6], [0.75, 4.34, 7.7], [2.07, 9.06, 6.29], [3.44, 5.57, 5.84], [7.74, 1.68, 8.46], [4.3, 2.55, 4.93]], "Ti": [[3.52, 6.02, 0.54], [0.87, 0.15, 0.19], [10.23, 1.96, 6.53], [1.5, 7.41, 3.95], [2.31, 1.34, 3.06], [9.25, 10.05, 6.96], [4.87, 3.52, 0.44], [10.7, 8.04, 10.35], [4.56, 8.22, 10.24], [4.76, 5.48, 8.76], [7.53, 0.29, 2.32], [0.81, 10.78, 8.19], [1.6, 4.53, 3.62], [7.62, 5.94, 8.29], [8.03, 4.84, 3.55], [5.65, 9.49, 6.27], [6.02, 7.17, 4.14]]}}, "density": {"method": "The volume that VASP's r²SCAN gave after the learned potential's quench.", "known_error": "Against 31 measured amorphous metals it was 3% high on average, and its root-mean-square error in a change was 9%.", "g_per_cm3": 7.82}}